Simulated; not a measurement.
{"property": "migration barrier, by several methods", "host": "HfO2", "host_structure": "polar orthorhombic", "defect": "interstitial C", "charge": 4, "unpaired_electrons": 0, "definition": "The highest point of the lowest path that was found on which the guest can travel without end in at least one direction, counted from the defect's lowest form (a form is a relaxed local minimum), at a fixed charge and spin. As for diffusion in equilibrium, the path needn't pass through that form, though a guest that starts there has to get out of it first. The guest may take a host atom's site while that atom stays beside it (within 3.3 Å for the lowest form, unless the path has a lower one, and about 4.7 Å on the way, or 0.3 Å more in the larger cell). It leaves out the energy to form the defect, and any trapping at others. That path is r²SCAN's, for travel along [0 0 1]. A rough first look in r²SCAN tried the charges +4, +2, 0 and −2. This one was taken as the lowest of those over part of the gap. It needn't be the stable one at a given Fermi level.", "in_every_method": "The structures are r²SCAN's, in fixed supercells on the host's r²SCAN lattice, and the other methods' values are at those. A method shares the doubts of those that it builds on. There is no zero-point, thermal or spin–orbit term, and the two functionals have no added dispersion term. The values are for supercells with no spin polarisation, and a state with opposite moments on two parts of the defect can be lower. A charged cell has a uniform background, and no correction, which would nearly cancel in a barrier.", "check_against_measurements": "The only measured barriers of interstitials in oxides were of H, Li and He in TiO₂, SnO₂ and In₂O₃. The methods agreed far better with each other than with those. The search can miss a lower form or path, which no later method would mend, and a measured barrier can include trapping or be along a harder direction.", "methods": [{"method": "r²SCAN", "program": "dft", "how": "Plane-wave PAW DFT, on the host's r²SCAN lattice, with the supercell fixed and all atoms free. Forms were relaxed from many starts and joined by climbing-image elastic bands, in r²SCAN at 420 eV, in 96 sites with one mean-value k-point. The search then went on from its low forms and hops in 288 sites with the Γ point. In all it took 184 relaxations and 166 bands in r²SCAN. r²SCAN's barrier is from single points on the deciding structures, at 520 eV with one mean-value k-point. Those runs were made earlier, and aren't among the times below.", "known_error": "It missed 5 measured barriers in oxides by 0.42 eV on average (at worst 1.16 too low).", "barrier_eV": 0.84}, {"method": "HSE06", "program": "dft", "how": "r²SCAN's value, plus the change from r²SCAN to HSE06 in self-consistent single points, in 96 sites at 520 eV with one mean-value k-point.", "known_error": "It missed 5 measured barriers in oxides by 0.44 eV on average (at worst 1.17 too low).", "barrier_eV": 0.86}, {"method": "RPA+ on r²SCAN's orbitals", "program": "dft", "how": "r²SCAN's value, plus the change from r²SCAN to exact exchange with random-phase correlation and a local short-range correction, evaluated once on r²SCAN's orbitals. That is for the whole cell of 96 sites at 500 eV, without the cores' correlation, at the one k-point (½, ½, 0).", "known_error": "It missed 5 measured barriers in oxides by 0.47 eV on average (at worst 1.16 too low). Another k-point moved its change by up to 0.24 eV in a test with a small gap, and by 0.03 or less in four others.", "barrier_eV": 0.81, "each_run_with_its_scf": ["67.9 minutes on 60 vCPUs, with 38 GiB", "61.9 minutes on 60 vCPUs, with 38 GiB"]}, {"method": "RPA+ on HSE06's orbitals", "program": "dft", "how": "HSE06's value, plus the change from HSE06 to exact exchange with random-phase correlation and a local short-range correction, evaluated once on HSE06's orbitals. That is for the whole cell of 96 sites at 500 eV, without the cores' correlation, at the one k-point (½, ½, 0).", "known_error": "It missed 5 measured barriers in oxides by 0.47 eV on average (at worst 1.16 too low). Other k-points moved its change by up to 0.05 eV in five hops in Si and Ge.", "barrier_eV": 0.82, "each_run_with_its_scf": ["73.8 minutes on 60 vCPUs, with 60 GiB", "81.5 minutes on 60 vCPUs, with 60 GiB"]}, {"method": "CCSD(T) embedded in RPA+", "program": "dft", "how": "The value in RPA+ on HSE06's orbitals, plus the change when coupled cluster with singles, doubles and perturbative triples replaces it for a region around the defect, in the same cell and at the same k-point. It keeps about 8 to 11 virtual natural orbitals for each occupied one, with an MP2 correction for more. The rest of the crystal stays in RPA+.", "known_error": "It missed 5 measured barriers in oxides by 0.46 eV on average (at worst 1.13 too low). A larger region or more virtual orbitals moved it by up to 0.03 eV in five simple closed-shell hops.", "why_null": "It wasn't run, since a region of whole shells, with all the nearest neighbours of the atoms that change, would have over about 48 occupied orbitals, the limit that was set for these machines' memory.", "barrier_eV": null}], "structures": {"about": "r²SCAN's places in the smaller cell, in Å, of the atoms near the change, at the minimum and then at the saddle, where like atoms are paired by nearness. The saddle needn't lie beside the minimum, so the arrows needn't show a single hop, and an atom's periodic image may be nearer to the guest than the place that is shown.", "unit_cell_ang": [[5.246, 0.0, 0.0], [0.0, 5.03, 0.0], [0.0, 0.0, 5.059]], "supercell_ang": [[10.493, 0.0, 0.0], [5.246, 10.061, 0.0], [5.246, 0.0, 10.118]], "atoms": ["C 0.00 0.00 0.00 → -0.17 0.00 1.02", "O 0.55 1.70 2.05 → 0.12 1.05 1.74", "O 0.32 1.17 -0.38 → 0.38 1.72 -0.49", "O 0.92 -0.85 0.26 → 0.78 -0.73 0.49", "O -1.23 -0.34 0.10 → -1.34 -0.23 0.50", "O -0.21 -1.03 2.63 → -0.33 -1.12 2.72", "Hf 2.21 0.84 1.04 → 2.19 0.88 0.82", "Hf 1.54 3.05 3.41 → 1.63 3.21 3.57", "Hf -1.08 0.66 3.38 → -1.23 0.66 3.51", "Hf -0.80 3.16 0.97 → -0.78 3.10 0.80", "Hf -0.82 -2.30 1.01 → -0.82 -2.35 0.93", "Hf -1.24 0.78 -2.02 → -1.04 0.81 -1.81", "O -0.18 -0.96 -2.36 → -0.19 -0.97 -2.30", "O -2.11 2.03 2.10 → -2.18 2.09 2.13", "O -0.21 4.08 2.67 → -0.15 3.86 2.65", "O 0.29 1.69 4.61 → 0.32 1.71 4.49", "O 3.26 2.09 2.17 → 3.03 2.16 2.13", "O 2.48 -0.26 2.76 → 2.41 -0.24 2.66", "O 0.99 3.87 0.11 → 1.03 4.01 0.15", "O -2.24 1.96 -0.49 → -2.27 1.98 -0.42", "Hf 1.61 -2.03 -1.79 → 1.58 -2.02 -1.78", "O -2.76 -0.37 2.53 → -2.92 -0.27 2.74"]}, "run_times": ["r²SCAN single point, in the DFT code, 2 runs (97 atoms): 13 to 17 s each on 16 vCPUs (AMD EPYC).", "HSE06 single point, in the DFT code, 2 runs (97 atoms): 86 to 87 s each on 16 vCPUs (AMD EPYC).", "RPA+ single point on r²SCAN's orbitals, in the DFT code, 2 runs (97 atoms): 3,712 to 4,077 s each on 60 vCPUs (Intel Xeon).", "RPA+ single point on HSE06's orbitals, in the DFT code, 2 runs (97 atoms): 4,428 to 4,890 s each on 60 vCPUs (Intel Xeon)."]}